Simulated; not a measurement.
{"material": "Sb₂Te₂Se on In₂Se₃-tet", "family": "stacked monolayers of unlike semiconductors", "design": {"first": "In2Se3-tet", "second": "Sb2Te2Se"}, "what": "The band offsets of one monolayer on another. The barrier for an electron is the second sheet's conduction edge less the first's, and for a hole the first's valence edge less the second's. Where a sheet's two faces are of different elements, the one named last faces the other sheet. A polar sheet's free structure may be given either way up. No sheet's stability was tested. Structures are Cartesian, in Å.", "method": "Each free sheet is relaxed in r²SCAN+rVV10 within its structure type, after a rough relaxation in PBEsol. Its band edges against the vacuum are HSE06's, with r²SCAN's shift by spin–orbit coupling. A slightly strained common cell, relaxed in r²SCAN+rVV10, adds the dipole that joining makes. It stands for a twisted or incommensurate stack, on which the spacing and binding depend. The sheets' mixing of states and screening of each other are left out, as are excitons, and an alloy is one ordered cell. All is in VASP, without spin polarisation.", "check_against_measurements": {"summary": "No barrier for electrons was scored against a measurement in this family. Five between dichalcogenides of Mo, W or Pt were missed by 0.07 eV on average (Baranowski 2017, Li 2021, Catanzaro 2023, Zhao 2024, Zhang 2025). The one that was found for another sheet, from MoS₂ into BN, is converted from two measurements for holes that disagree (Xing 2020, Huberich 2026), and the calculation is 1.3 eV under their mean. The barrier for holes failed its check, mostly through doubtful measurements that it missed by up to 2.8 eV, as from WSe₂ into SnS₂ (Zribi 2019). It was 0.4 to 0.5 eV too small into BN from three dichalcogenides (Ulstrup 2019, Sushko 2020, Magorrian 2022), and 0.4 too large from MoSe₂ into PbI₂ (Xiao 2020). From WS₂ into GaS it is 0.97 eV, against 0.58 for stoichiometric GaS and 0.92 for a sulphur-poor film (Lu 2021). The least change below is a guess from those misses. No binding energy was checked.", "properties": {"barrier for electrons": {"bar": "unchecked", "least_change_taken_as_resolved": "0.6 eV"}}, "failed": {"barrier for holes": "an error in a change of 1.12 eV, against a bar of 0.35 and 1.07 for predicting no change, mostly through three doubtful measurements among nine"}}, "caution": "Some of these results are doubtful; see the notes after them.", "first": {"name": "In2Se3-tet", "formula": "In2Se3", "structure_type": "the polar α form, whose octahedral In is nearer the other sheet for oct, and whose tetrahedral In for tet", "edges_against_the_facing_vacuum_eV": {"r2SCAN": {"valence": -5.31, "conduction": -4.104}, "HSE06": {"valence": -5.556, "conduction": -3.999}, "HSE06_with_spin_orbit_shift": {"valence": -5.501, "conduction": -3.997}}, "edges_in_this_cell's_zone": ["Γ", "Γ"], "gap_eV": 1.504, "least_direct_gap_eV": 1.504, "vacuum_rise_from_far_to_facing_side_eV": -1.433, "before_relaxing": {"symbols": ["Se", "In", "Se", "In", "Se"], "cell": [[4.0348, 0.0, 0.0], [-2.0174, 3.494239, 0.0], [0.0, 0.0, 20.217328]], "positions": [[0.0, 0.0, 7.0], [0.0, 2.329493, 8.199109], [0.0, 2.329493, 10.819109], [2.0174, 1.164746, 12.018218], [0.0, 0.0, 13.217328]]}, "relaxed": {"symbols": ["Se", "In", "Se", "In", "Se"], "cell": [[4.032916, 0.0, 0.0], [-2.016458, 3.492607, 0.0], [0.0, 0.0, 20.744168]], "positions": [[0.0, 0.0, 7.0], [-0.0, 2.328405, 8.237844], [-0.0, 2.328405, 10.748834], [2.016458, 1.164202, 12.42927], [0.0, 0.0, 13.744168]]}}, "second": {"name": "Sb2Te2Se", "formula": "Sb2Te2Se", "structure_type": "five planes, like Bi₂Te₃", "edges_against_the_facing_vacuum_eV": {"r2SCAN": {"valence": -5.104, "conduction": -4.239}, "HSE06": {"valence": -5.261, "conduction": -4.224}, "HSE06_with_spin_orbit_shift": {"valence": -5.204, "conduction": -4.442}}, "edges_in_this_cell's_zone": ["0.13 Å⁻¹ from Γ", "Γ"], "gap_eV": 0.762, "least_direct_gap_eV": 0.949, "vacuum_rise_from_far_to_facing_side_eV": 0.0, "before_relaxing": {"symbols": ["Te", "Sb", "Se", "Sb", "Te"], "cell": [[4.245, 0.0, 0.0], [-2.1225, 3.676278, 0.0], [0.0, 0.0, 18.845763]], "positions": [[0.0, 0.0, 7.0], [0.0, 2.450852, 8.415], [2.1225, 1.225426, 9.422881], [0.0, 0.0, 10.430763], [0.0, 2.450852, 11.845763]]}, "relaxed": {"symbols": ["Te", "Sb", "Se", "Sb", "Te"], "cell": [[4.186684, 0.0, 0.0], [-2.093342, 3.625775, 0.0], [0.0, 0.0, 21.052656]], "positions": [[0.0, 0.0, 7.0], [0.0, 2.417183, 8.733736], [2.093342, 1.208592, 10.526328], [-0.0, 0.0, 12.31892], [0.0, 2.417183, 14.052656]]}}, "alignment": "type I, with both carriers lowest in Sb₂Te₂Se", "barriers_from_first_into_second_eV": {"electron": -0.547, "hole": -0.196}, "stack": {"principal_strains": [[0.0192, 0.0192], [-0.0182, -0.0182]], "spacing_A": 3.543, "rigid_binding_meV_per_A2": 13.67, "rise_of_second_sheet_by_the_dipole_eV": -0.102, "before_relaxing": {"symbols": ["Se", "In", "Se", "In", "Se", "Se", "In", "Se", "In", "Se", "Se", "In", "Se", "In", "Se", "Se", "In", "Se", "In", "Se", "Se", "In", "Se", "In", "Se", "Se", "In", "Se", "In", "Se", "Se", "In", "Se", "In", "Se", "Te", "Sb", "Se", "Sb", "Te", "Te", "Sb", "Se", "Sb", "Te", "Te", "Sb", "Se", "Sb", "Te", "Te", "Sb", "Se", "Sb", "Te", "Te", "Sb", "Se", "Sb", "Te", "Te", "Sb", "Se", "Sb", "Te", "Te", "Sb", "Se", "Sb", "Te"], "cell": [[10.87541, 0.0, 0.0], [-5.437705, 9.418383, 0.0], [0.0, 0.0, 31.225824]], "positions": [[6.991335, 1.345483, 13.744168], [4.66089, 0.896989, 12.506324], [4.66089, 0.896989, 9.995334], [5.437706, 3.139461, 8.314898], [6.991335, 1.345483, 7.0], [6.21452, 5.381933, 13.744168], [3.884075, 4.933438, 12.506324], [3.884075, 4.933438, 9.995334], [4.660891, 7.175911, 8.314898], [6.21452, 5.381933, 7.0], [3.10726, 2.690966, 13.744168], [0.776815, 2.242472, 12.506324], [0.776815, 2.242472, 9.995334], [1.55363, 4.484944, 8.314898], [3.10726, 2.690966, 7.0], [0.0, 0.0, 13.744168], [3.10726, 8.969888, 12.506324], [3.10726, 8.969888, 9.995334], [9.321781, 1.793978, 8.314898], [0.0, 0.0, 7.0], [2.330445, 6.727416, 13.744168], [-0.0, 6.278922, 12.506324], [-0.0, 6.278922, 9.995334], [0.776815, 8.521394, 8.314898], [2.330445, 6.727416, 7.0], [-0.776815, 4.03645, 13.744168], [7.76815, 3.587955, 12.506324], [7.76815, 3.587955, 9.995334], [-2.330445, 5.830427, 8.314898], [-0.776815, 4.03645, 7.0], [-1.55363, 8.072899, 13.744168], [-3.884075, 7.624405, 12.506324], [-3.884075, 7.624405, 9.995334], [2.330445, 0.448494, 8.314898], [-1.55363, 8.072899, 7.0], [8.07815, 2.860966, 24.225824], [6.52452, 1.066989, 22.492088], [5.747705, 3.309461, 20.699496], [8.07815, 2.860966, 18.906904], [6.52452, 1.066989, 17.173168], [4.97089, 5.551933, 24.225824], [3.41726, 3.757956, 22.492088], [2.640445, 6.000427, 20.699496], [4.97089, 5.551933, 18.906904], [3.41726, 3.757956, 17.173168], [4.194075, 1.515483, 24.225824], [-2.79726, 9.139888, 22.492088], [1.86363, 1.963977, 20.699496], [4.194075, 1.515483, 18.906904], [-2.79726, 9.139888, 17.173168], [1.86363, 8.242899, 24.225824], [0.31, 6.448922, 22.492088], [-0.466815, 8.691394, 20.699496], [1.86363, 8.242899, 18.906904], [0.31, 6.448922, 17.173168], [1.086815, 4.20645, 24.225824], [-0.466815, 2.412472, 22.492088], [-1.24363, 4.654944, 20.699496], [1.086815, 4.20645, 18.906904], [-0.466815, 2.412472, 17.173168], [0.31, 0.17, 24.225824], [4.194075, 7.794405, 22.492088], [8.854965, 0.618494, 20.699496], [0.31, 0.17, 18.906904], [4.194075, 7.794405, 17.173168], [-2.020445, 6.897416, 24.225824], [7.301336, 5.103439, 22.492088], [6.52452, 7.34591, 20.699496], [-2.020445, 6.897416, 18.906904], [7.301336, 5.103439, 17.173168]]}, "relaxed": {"symbols": ["Se", "In", "Se", "In", "Se", "Se", "In", "Se", "In", "Se", "Se", "In", "Se", "In", "Se", "Se", "In", "Se", "In", "Se", "Se", "In", "Se", "In", "Se", "Se", "In", "Se", "In", "Se", "Se", "In", "Se", "In", "Se", "Te", "Sb", "Se", "Sb", "Te", "Te", "Sb", "Se", "Sb", "Te", "Te", "Sb", "Se", "Sb", "Te", "Te", "Sb", "Se", "Sb", "Te", "Te", "Sb", "Se", "Sb", "Te", "Te", "Sb", "Se", "Sb", "Te", "Te", "Sb", "Se", "Sb", "Te"], "cell": [[10.87541, 0.0, 0.0], [-5.437705, 9.418383, 0.0], [0.0, 0.0, 31.379993]], "positions": [[7.000272, 1.351863, 13.617887], [4.655326, 0.887005, 12.449687], [4.661231, 0.893634, 9.934611], [5.435845, 3.140098, 8.281258], [6.991385, 1.34458, 7.003991], [6.20041, 5.383168, 13.643451], [3.873744, 4.935824, 12.455647], [3.879166, 4.931245, 9.938279], [4.657531, 7.176137, 8.283244], [6.212543, 5.38353, 7.003099], [3.104161, 2.678542, 13.64214], [0.768364, 2.239448, 12.462373], [0.772956, 2.243148, 9.943525], [1.552403, 4.487265, 8.282993], [3.105526, 2.690747, 7.0022], [0.001941, 0.002764, 13.673474], [3.119632, 8.959483, 12.458456], [3.109741, 8.966637, 9.940772], [9.32307, 1.795079, 8.282294], [0.000606, -0.000465, 7.003074], [2.330263, 6.726251, 13.66816], [0.002947, 6.279334, 12.461952], [0.001812, 6.278886, 9.9425], [0.774413, 8.518651, 8.282336], [2.328953, 6.728307, 7.0], [-0.778871, 4.044885, 13.662174], [7.775496, 3.600306, 12.447964], [7.768694, 3.593087, 9.933043], [-2.329434, 5.827787, 8.283079], [-0.775702, 4.035912, 7.000044], [-1.54731, 8.066817, 13.662416], [-3.884945, 7.630382, 12.466109], [-3.883393, 7.625989, 9.946498], [2.330888, 0.448236, 8.283103], [-1.555942, 8.070509, 7.001642], [8.078634, 2.859542, 24.379963], [6.527501, 1.06773, 22.617085], [5.751579, 3.310492, 20.786067], [8.083908, 2.864498, 18.973398], [6.508329, 1.060379, 17.225688], [4.973336, 5.551249, 24.379033], [3.417711, 3.754524, 22.618935], [2.644144, 5.995869, 20.781891], [4.967112, 5.555487, 18.961805], [3.428275, 3.778704, 17.204271], [4.194156, 1.517611, 24.379993], [-2.799774, 9.139159, 22.613446], [1.858547, 1.969383, 20.793619], [4.190334, 1.513001, 18.973749], [-2.808996, 9.149338, 17.185718], [1.862205, 8.241436, 24.378371], [0.311098, 6.450732, 22.623975], [-0.463776, 8.697798, 20.785569], [1.864009, 8.236603, 18.962819], [0.302603, 6.448954, 17.180544], [1.08712, 4.207439, 24.377471], [-0.466725, 2.409107, 22.617183], [-1.242528, 4.657067, 20.779711], [1.085077, 4.209901, 18.957784], [-0.462805, 2.39655, 17.186466], [0.309601, 0.170036, 24.37829], [4.199014, 7.795996, 22.614113], [8.851124, 0.61327, 20.79544], [0.310371, 0.170633, 18.946037], [4.196674, 7.794656, 17.180936], [-2.018264, 6.897457, 24.377873], [7.298396, 5.107271, 22.61689], [6.530873, 7.347565, 20.802707], [-2.015872, 6.896197, 18.955116], [7.319853, 5.095379, 17.203877]]}}, "notes_on_the_results": {"warnings": ["One barrier is too near zero for this method to settle the type of alignment."]}, "run_times": ["r²SCAN+rVV10 relaxation of a free sheet in VASP, on 8×8 k-points, 2 runs (5 atoms): 721 to 935 s each on 16 vCPUs (AMD EPYC).", "r²SCAN and HSE06 bands of a free sheet in VASP, on 12×12 k-points, 2 runs (5 atoms): 254 to 525 s each on 16 vCPUs (AMD EPYC, Intel Xeon).", "r²SCAN bands of a free sheet with spin–orbit coupling in VASP, on 24×24 k-points, 2 runs (5 atoms): 372 to 746 s each on 16 vCPUs (AMD EPYC).", "r²SCAN+rVV10 search for the stack's spacing in VASP, on 2×2 k-points (70 atoms): 1,691 s on 60 vCPUs (AMD EPYC).", "r²SCAN+rVV10 relaxation of the stack in VASP, on 2×2 k-points (70 atoms): 1,329 s on 60 vCPUs (Intel Xeon).", "r²SCAN+rVV10 energy and dipole of the stack in VASP, on 2×2 k-points (70 atoms): 520 s on 60 vCPUs (Intel Xeon).", "r²SCAN+rVV10 energy and dipole of the stack's lower sheet in VASP, on 2×2 k-points (35 atoms): 405 s on 60 vCPUs (AMD EPYC).", "r²SCAN+rVV10 energy and dipole of the stack's upper sheet in VASP, on 2×2 k-points (35 atoms): 327 s on 60 vCPUs (AMD EPYC)."]}